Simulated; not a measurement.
{"formula": "ThMn2Ge2", "space_group": "I4/mmm", "property": "relaxed structure and formation energy", "method": {"name": "r²SCAN", "program": "our DFT code", "known_error": "On magnetic metals in our tests, it missed measured formation enthalpies by 0.08 eV per atom and volumes by 2% on average. Its competing phases and elements may have used one too. Put on one zero, their energies agreed within 0.13 meV per atom in nine of ten, but about one magnetic run in fifty ended in another state."}, "notes": ["A learned potential took the relaxation's first steps, and DFT finished it. No distortion of lower symmetry was looked for, except any that an order of spins or orbitals brings, so the crystal may be unstable against one.", "The values with spin–orbit coupling rest on a further run, with no atom moved and the spins started along c. All the others leave it out. In our tests on ThN and ThTe, the coupling raised the formation energy by 0.01 eV per atom in our DFT code, but by 0.06 and 0.03 in VASP.", "The hull is built from a list of measured and predicted phases of these elements, in the same method. Most of those were relaxed by a learned potential and then loosely by DFT, which in a few left the potential's cell as it was.", "In our tests the cohesive energies of 22 transition metals missed by 0.4 eV per atom on average, and a compound carries its elements' errors in proportion.", "In our tests the cohesive energies of Th to Cm missed by up to 1 eV per atom.", "The states at the Fermi level are averaged over about 0.1 eV.", "The formation energy is relative to fcc Th, antiferromagnetic δ-Mn (lower in r²SCAN than its usual form) and diamond Ge.", "Our list of phases has no other structure of this formula, so none was compared.", "Thorium has no stable isotope, so this crystal is radioactive.", "r²SCAN can give a metal moments that are too large, or that the real one lacks, and can choose the wrong order.", "r²SCAN's large moments on Mn made several metals' volumes over 5% too large in our tests."], "structure": {"cell": {"a": 4.115, "c": 11.139}, "sites": [["Th", "2a", 0, 0, 0], ["Mn", "4d", 0, 0.5, 0.25], ["Ge", "4e", 0, 0, 0.3827]], "relaxed_in": "r²SCAN", "before_relaxation": {"source": "a calculated one from the Materials Project", "space_group": "I4/mmm", "cell": {"a": 4.156, "c": 10.98}, "sites": [["Th", "2a", 0, 0, 0], ["Mn", "4d", 0, 0.5, 0.25], ["Ge", "4e", 0, 0, 0.3834]]}}, "values": {"formation_energy_eV_per_atom": -0.599, "energy_above_hull_meV_per_atom": 0, "cohesive_energy_eV_per_atom": 4.63, "band_gap_eV": 0.0, "states_at_fermi_level_per_eV_per_atom": 0.26, "unenhanced_sommerfeld_coefficient_mJ_per_K2_per_mol_of_atoms": 0.62, "density_g_per_cm3": 8.58, "volume_Å3_per_atom": 18.86, "magnetic_order": "antiferromagnetic", "kind_of_order_is_decided_in_this_method": true, "net_moment_μB_per_formula_unit": 0.0, "formation_energy_with_spin_orbit_eV_per_atom": -0.6, "band_gap_with_spin_orbit_eV": 0.0, "states_at_fermi_level_with_spin_orbit_per_eV_per_atom": 0.26, "dimensions_of_bonding": 3, "is_polar": false, "nearest_neighbours_Å": {"Mn–Ge": 2.53, "Th–Ge": 3.19}, "neighbours": {"Th": "8 Ge at 3.19 Å and 8 Mn at 3.46 Å", "Mn": "4 Ge at 2.53 Å, 4 Mn at 2.91 Å and 4 Th at 3.46 Å", "Ge": "4 Mn at 2.53 Å, 1 Ge at 2.61 Å and 4 Th at 3.19 Å"}, "lowest_mixture_of_other_formulas": [{"formula": "ThGe", "space_group": "Fm-3m", "share_of_atoms": 0.4, "formation_energy_eV_per_atom": -0.909, "structure_is_from": "the Materials Project"}, {"formula": "Mn5Ge3", "space_group": "P6_3/mcm", "share_of_atoms": 0.32, "formation_energy_eV_per_atom": -0.193, "structure_is_from": "the Materials Project"}, {"formula": "Mn5Ge2", "space_group": "Ibam", "share_of_atoms": 0.28, "formation_energy_eV_per_atom": -0.169, "structure_is_from": "the Materials Project"}], "energy_above_that_mixture_meV_per_atom": -126}, "repeats": [{"of": "relaxation and ground state", "report": ["VASP relaxed ThMn₂Ge₂ again in r²SCAN, from our DFT code's structure but with its own starting spins, with VASP's own PAW files and energies of the elements. Our DFT code's values are in brackets.", "It has space group I4/mmm, with a = 4.116 Å (4.115 Å), c = 11.143 Å (11.139 Å), and no atom shifted by more than 0.001 Å within the cell.", "Formation energy: −0.602 eV per atom (−0.599).", "Volume: 18.87 Å³ per atom (18.86).", "Gap: 0.00 eV (0.00).", "Net moment: 0.00 μB per formula unit (0.00).", "Largest site moment: 3.61 μB (3.60).", "Magnetism: antiferromagnetic, with no net moment. Spins are opposed in all of the Mn–Mn pairs at 2.91 Å and in none at 4.12 Å. The spins form alternating (100) layers, 2.1 Å apart. The moments within atomic spheres, whose radii are about 0.4 of each atom's shortest bond and so grow with it, are Mn ±3.61 μB.", "This is the lowest state found from eight collinear starts. On the structure relaxed from parallel spins, rougher runs with fewer k-points give the states these energies in meV per Mn, by the share of Mn–Mn pairs that are opposed: this order (all at 2.94 Å and none at 5.51 Å), −121; half at 2.94 Å and half at 5.51 Å, −61; all at 2.94 Å and all at 5.51 Å, −21; parallel, 0. With each relaxed and with the full k-points, this state lies 132 meV per Mn below parallel spins. The list leaves out further states, from +10.1 up."], "run_times": {"this_calculation": ["The learned potential PET-OMat, finite-difference Hessian to precondition DFT's relaxation, 3 runs: from 7 s (5 atoms) to 8 s (10 atoms) on 4 vCPUs (AMD EPYC), summing to 23 s."]}}], "notes_on_the_results": {"notes": ["The relaxed crystal is itself among the listed phases, one from the Materials Project, and the Materials Project or the COD lists a sample in its space group.", "It has no gap, as the valence and conduction bands overlap, by at least 0.66 eV.", "With spin–orbit coupling it has no gap, as the valence and conduction bands overlap by at least 0.58 eV. Without it there is none, as they overlap by at least 0.66 eV. The two overlaps come from different k-points, so a change in them needn't all be the coupling's."]}, "run_times": {"relaxation_and_ground_state": ["Our DFT code, r²SCAN single point, 11 runs (spin-polarised): from 8 s (5 atoms, 128 k-points) to 27 s (10 atoms, 432 k-points) on 4 vCPUs (AMD EPYC), summing to 2.5 min.", "Our DFT code, r²SCAN single point, 2 runs (10 atoms, 288 k-points, spin-polarised, light settings): 10 s each on 16 vCPUs (AMD EPYC).", "Our DFT code, r²SCAN relaxation, 3 runs (spin-polarised): from 8 s (5 atoms, 512 k-points, 6 steps) to 12 s (10 atoms, 240 k-points, 5 steps) on 16 vCPUs (AMD EPYC), summing to 32 s.", "Our DFT code, r²SCAN single point with band energies, 4 runs (10 atoms, 432 k-points, spin-polarised): from 12 s (bands at 17 k-points) to 31 s (bands at 383 k-points) on 16 vCPUs (AMD EPYC), summing to 75 s.", "Our DFT code, r²SCAN single point with density of states (10 atoms, 147 k-points, 1,176-point k-mesh for the density of states, spin-polarised): 9 s on 16 vCPUs (AMD EPYC).", "Our DFT code, r²SCAN+SOC single point with density of states (10 atoms, 147 k-points, 1,176-point k-mesh for the density of states): 2.3 min on 16 vCPUs (AMD EPYC).", "Our DFT code, r²SCAN+SOC single point with band energies (10 atoms, 147 k-points, bands at 13 k-points): 57 s on 16 vCPUs (AMD EPYC).", "Together these used 98 vCPU-minutes."]}}